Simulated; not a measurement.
{"formula": "Sr2Au2Al", "space_group": "Fdd2", "property": "Mössbauer parameters", "of": {"nucleus": "197Au"}, "method": {"name": "r²SCAN", "program": "dft", "known_error": "Those of linear gold(I) were 11 to 38% too small, and those of square-planar gold(III) up to 1.9 mm/s off, most of all where the measured one is near zero."}, "notes": ["Spin–orbit coupling is left out, which can move the gradients at and beside Au. In our tests it moved some heavy elements' by next to nothing, and Bi's in Bi₂Se₃ by over half.", "The line was fitted to shifts from −1.47 to +2.45 mm/s, so one outside that range may be further off."], "values": {"sites": {"Au": {"isomer_shift_mm_per_s": null, "quadrupole_splitting_mm_per_s": -2.78, "Vzz_1e21_V_per_m2": -25.7, "asymmetry": 0.35, "Vzz_axis": "towards a neighbouring Al"}}}, "structure": {"cell": {"a": 11.148, "b": 15.75, "c": 6.097}, "sites": [["Sr", "16b", 0.0834, 0.2024, 0], ["Au", "16b", 0.0909, 0.1295, 0.4935], ["Al", "8a", 0, 0, 0.2793]], "relaxed_in": "r²SCAN", "starting_structure": "a calculated one, made by putting other elements into a structure from the Materials Project or the Crystallography Open Database and relaxing it with the learned potential PET-OMat"}, "ground_state": {"method": "r²SCAN", "program": "dft", "energy_above_hull_meV_per_atom": 37, "magnetic_order": "none"}, "notes_on_the_results": {"notes": ["The parameters are for atoms at rest. Velocities are for the γ ray of 77.3 keV. The splitting has the sign of eQVzz, for the ground level's tabulated quadrupole moment Q of +547 mb (Stone, IAEA, INDC(NDS)-0833, 2021).", "At Au the isomer shift comes out as +5.90 mm/s.", "By Löwdin's projections in the DFT code, Au's d orbitals hold 9.65 electrons, and dxy + dx²−y² − (dxz + dyz)/2 − dz² is +0.05, with z along the axis of Vzz. These counts move charge from anions to cations, so they compare only between sites with like neighbours, and to about 0.03 electron. A positive imbalance makes Vzz more positive, but uneven p orbitals, which aren't counted, often outweigh it.", "The isomer shift is against a source in Pt, from the density at the nucleus by a straight line that is fitted to the measured shifts of 12 sites. It misses those by nearly a fifth of their range, so the shift isn't given as a value."]}, "run_times": {"this_property": ["r²SCAN single point with electric field gradients (10 atoms, 1,620 k-points): 2.6 min on 4 vCPUs (Intel Xeon).", "r²SCAN single point with electric field gradients on a coarser k-mesh as a check (10 atoms, 768 k-points): 94 s on 4 vCPUs (Intel Xeon).", "r²SCAN single point (10 atoms, 375 k-points): 65 s on 4 vCPUs (AMD EPYC).", "Together these used 21 vCPU-minutes."]}}